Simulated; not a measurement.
{"formula": "Ba3Pd7Pt2", "space_group": "R-3m", "property": "relaxed structure and formation energy", "method": {"name": "r²SCAN", "program": "our DFT code", "known_error": "On alloys and other crystals with few anions or none in our tests, it missed measured formation enthalpies by 0.05 eV per atom and volumes by 1.5% on average. Its competing phases and elements may have used any of our builds. Put on one zero, their energies agreed within 0.13 meV per atom in nine of ten, but about one magnetic run in fifty ended in another state."}, "notes": ["A learned potential took the relaxation's first steps, and DFT finished it. No distortion of lower symmetry was looked for, except any that an order of spins or orbitals brings, so the crystal may be unstable against one.", "The values with spin–orbit coupling rest on a further run, with no atom moved. All the others leave it out. In our tests on six compounds, our DFT code and VASP differed by 0.01 eV per atom on average in the coupling's effect on the formation energy.", "The hull is built from a list of measured and predicted phases of these elements, in the same method. Most of those were relaxed by a learned potential and then loosely by DFT, which in a few left the potential's cell as it was.", "In our tests the cohesive energies of 22 transition metals missed by 0.4 eV per atom on average, and a compound carries its elements' errors in proportion.", "The states at the Fermi level are averaged over about 0.1 eV.", "A label such as Ba1 counts that element's sites, in the structure's order.", "The formation energy is relative to bcc Ba, fcc Pd (ferromagnetic in r²SCAN, unlike the real metal; the moments lower that metal by about 10 meV per Pd atom) and fcc Pt.", "Our list of phases has no other structure of this formula, so none was compared."], "structure": {"cell": {"a": 5.649, "c": 26.706}, "sites": [["Ba", "3a", 0, 0, 0], ["Ba", "6c", 0, 0, 0.1388], ["Pd", "3b", 0, 0, 0.5], ["Pd", "18h", 0.1661, 0.8339, 0.2529], ["Pt", "6c", 0, 0, 0.3326]], "relaxed_in": "r²SCAN", "before_relaxation": {"source": "a calculated one from the Alexandria database", "space_group": "R-3m", "cell": {"a": 5.711, "c": 27.019}, "sites": [["Ba", "3a", 0, 0, 0], ["Ba", "6c", 0, 0, 0.1393], ["Pd", "3b", 0, 0, 0.5], ["Pd", "18h", 0.1663, 0.8337, 0.2531], ["Pt", "6c", 0, 0, 0.3325]]}}, "values": {"formation_energy_eV_per_atom": -0.516, "energy_above_hull_meV_per_atom": 57, "cohesive_energy_eV_per_atom": 4.36, "band_gap_eV": 0.0, "states_at_fermi_level_per_eV_per_atom": 0.67, "unenhanced_sommerfeld_coefficient_mJ_per_K2_per_mol_of_atoms": 1.58, "density_g_per_cm3": 10.44, "volume_Å3_per_atom": 20.5, "magnetic_order": "none", "formation_energy_with_spin_orbit_eV_per_atom": -0.505, "band_gap_with_spin_orbit_eV": 0.0, "states_at_fermi_level_with_spin_orbit_per_eV_per_atom": 0.72, "dimensions_of_bonding": 3, "is_polar": false, "nearest_neighbours_Å": {"Pd–Pt": 2.68, "Pd–Pd": 2.81, "Ba–Pd": 3.23, "Ba–Pt": 3.26}, "neighbours": {"Ba1": "6 Pt at 3.26 Å, 12 Pd at 3.55 Å and 2 Ba at 3.71 Å", "Ba2": "12 Pd (6 at 3.23, 3 at 3.35 and 3 at 3.45 Å) and 4 Ba (3 at 3.58 and 1 at 3.71 Å)", "Pd1": "6 Pd at 2.83 Å and 6 Ba at 3.35 Å [icosahedron]", "Pd2": "2 Pt at 2.68 and 2.72 Å, 5 Pd (2 at 2.81 and 3 at 2.83 Å) and 5 Ba (2 at 3.23, 1 at 3.45 and 2 at 3.55 Å) [icosahedron]", "Pt": "6 Pd (3 at 2.68 and 3 at 2.72 Å), 3 Ba at 3.26 Å and 3 Pt at 3.26 Å"}, "lowest_mixture_of_other_formulas": [{"formula": "Ba3Pd8Pt", "space_group": "R-3m", "share_of_atoms": 0.833, "formation_energy_eV_per_atom": -0.546, "structure_is_by_analogy": true}, {"formula": "Ba3Pd2Pt7", "space_group": "R-3m", "share_of_atoms": 0.167, "formation_energy_eV_per_atom": -0.713, "structure_is_from": "Alexandria"}], "energy_above_that_mixture_meV_per_atom": 57}, "notes_on_the_results": {"notes": ["No lower state came from starting with parallel or opposed spins. The first, coarse run had moments, which died in the relaxation."]}, "run_times": {"relaxation_and_ground_state": ["The learned potential PET-MAD, first guess at the structure, which DFT may not use (12 atoms): 16 s on 4 vCPUs (AMD EPYC).", "Our DFT code, r²SCAN single point, 8 runs (12 atoms): from 11 s (32 k-points, spin-polarised) to 58 s (196 k-points, spin-polarised, light settings) on 4 vCPUs, summing to 3.5 min.", "Our DFT code, r²SCAN single point, 3 runs (24 atoms, spin-polarised, light settings): from 32 s (98 k-points) to 60 s (100 k-points) on 16 vCPUs (Intel Xeon), summing to 2.2 min.", "Our DFT code, r²SCAN relaxation, 2 runs (12 atoms, 196 k-points, spin-polarised, 6 steps): 14 to 15 s each on 16 vCPUs (AMD EPYC).", "Our DFT code, r²SCAN single point with band energies (12 atoms, 196 k-points, bands at 98 k-points): 20 s on 16 vCPUs (Intel Xeon).", "Our DFT code, r²SCAN single point with density of states (12 atoms, 108 k-points, 864-point k-mesh for the density of states): 11 s on 16 vCPUs (Intel Xeon).", "Our DFT code, r²SCAN+SOC single point with density of states (12 atoms, 108 k-points, 864-point k-mesh for the density of states): 27 s on 16 vCPUs (AMD EPYC).", "Together these used 74 vCPU-minutes."]}}